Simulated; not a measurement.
{"formula": "Ru2TiSn", "space_group": "Fm-3m", "property": "band gap", "method": {"name": "HSE06, without phonons or spin–orbit coupling, but for the values that name the coupling", "program": "dft", "known_error": "In our tests on 13 compounds of Ru, Rh or Os without moments, to which it gave under 2.3 eV, HSE06's gap was always wider than the measured one, by 0.35 eV on average."}, "notes": ["The change that spin–orbit coupling makes to the gap is from HSE06 made self-consistent with it.", "The remaining notes are on the crystal's structure and ground state.", "The ground state's two gaps alone don't show whether spin–orbit coupling has inverted the bands."], "structure": {"cell": {"a": 6.252}, "sites": [["Ru", "8c", 0.25, 0.25, 0.25], ["Ti", "4a", 0, 0, 0], ["Sn", "4b", 0.5, 0.5, 0.5]], "relaxed_in": "r²SCAN", "starting_structure": "a calculated one from the Materials Cloud three-dimensional crystals database, as copied in the data set Massive Atomic Diversity"}, "values": {"band_gap_eV": 0.67, "gap_type": "indirect", "valence_top_at": "Γ", "conduction_bottom_at": "X", "least_direct_gap_eV": 0.71, "least_direct_gap_at": "Γ", "band_gap_with_spin_orbit_eV": 0.65, "least_direct_gap_with_spin_orbit_eV": 0.7}, "ground_state": {"method": "r²SCAN", "program": "dft", "energy_above_hull_meV_per_atom": 0, "band_gap_eV": 0.14, "band_gap_with_spin_orbit_eV": 0.14, "magnetic_order": "none"}, "run_times": {"this_property": ["HSE06 single point (4 atoms, 6×6×6 k-mesh): 7 s on 16 vCPUs (AMD EPYC).", "HSE06 single point with band energies (4 atoms, 6×6×6 k-mesh, bands at 2 k-points): 13 s on 16 vCPUs (AMD EPYC).", "HSE06+SOC single point (4 atoms, 6×6×6 k-mesh): 27 s on 16 vCPUs (AMD EPYC).", "HSE06+SOC single point with band energies (4 atoms, 6×6×6 k-mesh, bands at 2 k-points): 62 s on 16 vCPUs (Intel Xeon).", "Together these used 29 vCPU-minutes."]}}